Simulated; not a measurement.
{"formula": "Ag2TeSe", "space_group": "Cm", "property": "optical response and colour of a metal", "method": {"name": "r²SCAN+rVV10", "program": "dft", "known_error": "In our tests on 21 metals, its reflectance near 633 nm missed the measured one by 4 percentage points in the median, but by 19 to 28 in copper, TiN and AuAl₂, and in an earlier test by 38 in VN."}, "notes": ["The spectrum is that of independent particles, without local fields or spin–orbit coupling. The free electrons' damping isn't calculated, but taken as 0.1 eV. The transitions between bands are smeared by 0.1 eV, and their lifetimes, which would smooth peaks and dips, are left out.", "A reflectance is a flat surface's at normal incidence, and the colour is that of its mirror reflection in daylight. They and ε are means over polarisations. The film is free-standing and has that mean ε, and the sunlight is AM1.5G. The sphere is far smaller than the wavelength, and a value for a range is a mean over photon energy.", "r²SCAN+rVV10 puts the filled d bands of Ag too high, so any transitions from them begin too low, in a true metal by some tenths of an eV.", "The lowest plasmon is taken as the first energy at which ε₁ rises through zero with an ε₂ under 2, or under 5 if that zero is sharp. The strongest peak of energy loss can lie far higher. Over 8 eV ε₁ often grazes zero, so the plasmon can be many eV wide, and another zero could have counted. Its energy hasn't been tested against measurement.", "The remaining notes are on the crystal's structure and ground state.", "r²SCAN+rVV10 puts Cu's and Ag's filled d levels too high, so such a compound's gap is typically 0.6 to 1.1 eV too narrow, and can close."], "values": {"unscreened_plasma_energy_of_free_electrons_eV": 2.12, "least_unscreened_plasma_energy_over_polarisations_eV": 1.54, "polarisation_of_plasmon_and_onset": "in the direction in which the crystal conducts best", "lowest_plasmon_eV": 11.57, "interband_onset_eV": null, "reflectance_percent": {"450 nm": 34, "550 nm": 31, "633 nm": 30, "650 nm": 30}, "permittivity_at_633_nm": {"ε1": 9.0, "ε2": 7.2}, "interband_ε2": {"0.5 eV": 9.4, "0.75 eV": 5.4, "1 eV": 5.4, "1.25 eV": 5.8, "1.5 eV": 6.7, "2 eV": 7.2, "3 eV": 12, "5 eV": 7.7}, "colour_CIELAB": {"L*": 62, "a*": 1, "b*": -4, "C*": 4}, "sunlight_absorbed_by_an_opaque_piece_percent": 68, "daylight_through_a_10_nm_film_percent": 43, "width_of_hyperbolic_range_eV": 0.0, "absorption_of_a_small_sphere_in_water_um2_per_um3": {"400 to 700 nm": 8.6, "700 to 1350 nm": 4.9}, "mean_interband_ε2_from_800_to_2500_nm": 6.1}, "structure": {"cell": {"a": 8.129, "b": 4.551, "c": 5.925, "beta": 105.25}, "sites": [["Ag", "2a", 0, 0, 0], ["Ag", "2a", 0.1098, 0, 0.5674], ["Te", "2a", 0.343, 0, 0.0748], ["Se", "2a", 0.4321, 0, 0.5435]], "relaxed_in": "r²SCAN+rVV10", "starting_structure": "a calculated one from the Alexandria database"}, "ground_state": {"method": "r²SCAN+rVV10", "program": "dft", "energy_above_hull_meV_per_atom": 104, "magnetic_order": "none"}, "notes_on_the_results": {"notes": ["The free electrons' plasma energy is 2.12 eV (2.7 along c, 2.0 along b and 1.5 perpendicular to the bc plane). The plasmon is given for light polarised in the direction in which the crystal conducts best. That polarisation's ε₁ first rises through zero at 0.63 eV, but with an ε₂ of 12 that is too damped to count as a plasmon. The lowest zero that is sharp, or has little loss, is the plasmon at 11.57 eV.", "Up to 8 eV, the mean ε₂ of the transitions between bands has local peaks of 13 at 2.9 eV, 9.2 at 4.7 eV and 6.5 at 6.2 eV. For light polarised in the direction in which the crystal conducts best, the ε₂ of the transitions between bands is already over 1 at 0.3 eV, the lowest energy that is looked at, so no onset is given. A clear window, in which it stays under 1 just above the plasmon, is looked for only where the plasmon lies under 5 eV.", "At 633 nm, by axis, ε is 5.5 + 4.1i along b, 6.3 + 5.5i at 6° from a and 15 + 12i nearly perpendicular to the ab plane. Depending on the polarisation, the reflectance runs from 22 to 42%, a contrast of 20 points.", "Between 0.5 and 5 eV, a small sphere of it in water absorbs with its most prominent peak at 0.73 eV, where its cross-section for each volume is 6.8 μm² per μm³ and ε is −1.8 + 6.1i for the polarisation that absorbs most. By 5 eV that cross-section has risen further, to 56. The sphere's plasmon needs ε₁ near −3.5 and a small ε₂.", "From 2.91 eV to 6.82 eV, ε₁ is negative for one polarisation and positive for another, and that is the widest of several such stretches. But to count as hyperbolic it has to be larger in size than ε₂ in both, and no such range is 0.05 eV wide. Within that stretch it comes nearest at 3.68 eV, where ε is −6.3 + 7.2i nearly perpendicular to the ab plane and 7.5 + 4.7i along b."]}, "run_times": {"this_property": ["r²SCAN+rVV10 single point with independent-particle optics (4 atoms, 576 k-points, 30 empty bands): 24 min on 4 vCPUs (AMD EPYC)."]}}